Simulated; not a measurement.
{"formula": "Hf5Al", "space_group": "Cmmm", "property": "electric field gradients and quadrupole couplings", "method": {"name": "r²SCAN", "program": "dft", "known_error": "In our tests on 74 crystals, 83 quadrupole couplings of various elements lay typically 10% from the measured ones, and within 25% four times in five, though small ones can be far off."}, "notes": ["The gradients are for atoms at rest. Vzz is the tensor's principal value of largest size. A coupling is the size of eQVzz/h, for the isotope's tabulated quadrupole moment Q (Stone, IAEA, INDC(NDS)-0833, 2021). A site's number counts its element's sites in the structure's order.", "Spin–orbit coupling is left out, which can move the gradients at and beside Hf. In our tests it moved some heavy elements' by next to nothing, and Bi's in Bi₂Se₃ by over half."], "caution": "Some of these results are doubtful; see the notes after them.", "structure": {"cell": {"a": 4.38, "b": 13.224, "c": 4.352}, "sites": [["Hf", "2a", 0, 0, 0], ["Hf", "4i", 0, 0.3363, 0], ["Hf", "4j", 0, 0.1642, 0.5], ["Al", "2c", 0.5, 0, 0.5]], "relaxed_in": "r²SCAN", "starting_structure": "a calculated one from the Alexandria database"}, "values": {"sites": {"Hf1": {"Vzz_1e21_V_per_m2": -7.29, "asymmetry": 0.2, "isotope": "177Hf", "quadrupole_coupling_size_MHz": 594, "highest_NQR_line_MHz": 127}, "Hf2": {"Vzz_1e21_V_per_m2": -4.71, "asymmetry": 0.57, "isotope": "177Hf", "quadrupole_coupling_size_MHz": 383, "highest_NQR_line_MHz": 79.3}, "Hf3": {"Vzz_1e21_V_per_m2": 1.55, "asymmetry": 0.87, "isotope": "177Hf", "quadrupole_coupling_size_MHz": 127, "highest_NQR_line_MHz": 24.9}, "Al": {"Vzz_1e21_V_per_m2": 0.83, "asymmetry": 0.05, "Vzz_axis": "along b", "isotope": "27Al", "quadrupole_coupling_size_MHz": 2.94, "highest_NQR_line_MHz": 0.882}}}, "ground_state": {"method": "r²SCAN", "program": "dft", "energy_above_hull_meV_per_atom": 43, "magnetic_order": "none"}, "notes_on_the_results": {"notes": ["By Löwdin's projections, Al's p orbital along the axis of Vzz holds 0.83 electrons, and the two across it 0.89 each on average. These counts move charge from anions to cations, so they compare only between sites with like neighbours, and to about 0.03 electron. In our tests an imbalance of under 0.2 electron followed the gradient poorly.", "At Hf1, Hf2 and Hf3, a coarser mesh of k-points may change the gradient by up to a quarter, or by 0.04 × 10²¹ V/m² where it is small.", "Where the asymmetry is near 1, Vzz's sign and axis say little."]}, "run_times": {"this_property": ["r²SCAN single point with electric field gradients (6 atoms, 3,300 k-points): 28 s on 16 vCPUs (AMD EPYC).", "r²SCAN single point with electric field gradients (6 atoms, 1,536 k-points): 41 s on 4 vCPUs (AMD EPYC).", "r²SCAN single point (6 atoms, 672 k-points): 34 s on 4 vCPUs (AMD EPYC).", "Together these used 12 vCPU-minutes."]}}